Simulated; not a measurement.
{"formula": "YP3O9", "space_group": "Cc", "property": "large polarons", "method": {"name": "r²SCAN, by Fröhlich's model and Feynman's solution of it, from the band masses, the Born charges and the vibrations at Γ", "program": "dft", "known_error": "In our tests on six simple semiconductors and halides, the electrons' coupling lay within 20% of the value that follows from measurements in five (listed by Devreese, arXiv:cond-mat/0004497) and was half of it in CuCl (whose measured phonon we took from memory), and holes, edges of d or f bands and compounds of Pb, Bi or Po weren't tested."}, "notes": ["Masses are in electron masses, at the polar phonons' energy from each band edge, and α is the Fröhlich coupling. The model leaves out short-range forces, which can trap a carrier whatever its α.", "Here k is in the reciprocal vectors of the cell that is given.", "The remaining notes are on the crystal's structure and ground state.", "A real form can lie above another if it is made at high pressure or temperature. DFT can also misrank two forms, as r²SCAN puts rutile above anatase, and hcp Co above bcc.", "The gap in r²SCAN is typically 20 to 30% too narrow, by our tests."], "values": {"electron_frohlich_coupling": 2.57, "electron_polaron_binding_meV": 190, "electron_polaron_mass_m_e": 0.96, "hole_frohlich_coupling": 8.79, "hole_polaron_binding_meV": null, "hole_polaron_mass_m_e": null, "mean_longitudinal_polar_phonon_meV": 71}, "structure": {"cell": {"a": 14.229, "b": 6.743, "c": 10.078, "beta": 127.59}, "sites": [["Y", "4a", 0, 0.2332, 0], ["P", "4a", 0.152, 0.4114, 0.8349], ["P", "4a", 0.2573, 0.0822, 0.7735], ["P", "4a", 0.3469, 0.3949, 0.6623], ["O", "4a", 0.068, 0.3181, 0.8579], ["O", "4a", 0.1026, 0.4898, 0.1725], ["O", "4a", 0.1363, 0.013, 0.6322], ["O", "4a", 0.2288, 0.4285, 0.4777], ["O", "4a", 0.2505, 0.2529, 0.8774], ["O", "4a", 0.3175, 0.1855, 0.7002], ["O", "4a", 0.3438, 0.0665, 0.3966], ["O", "4a", 0.3603, 0.4527, 0.2798], ["O", "4a", 0.4487, 0.3689, 0.6582]], "relaxed_in": "r²SCAN", "starting_structure": "a calculated one from the Materials Project"}, "ground_state": {"method": "r²SCAN", "program": "dft", "energy_above_hull_meV_per_atom": 12, "magnetic_order": "none"}, "notes_on_the_results": {"notes": ["ε∞ is 2.43 and ε₀ is 5.61, and 1/ε∞ − 1/ε₀, as a mean over directions, is 0.233. The longitudinal polar modes that screen most lie between 33 and 163 meV. One mean stands for them only roughly.", "Electrons, at Γ: the conductivity mass is 0.57, and α uses ⟨√m⟩² = 0.56. Summed over the polar modes, α is 2.57, and with a mean phonon of 71 meV the length √(ħ/2mω) is 9.8 Å. The polaron is bound by 190 meV, and its mass is 0.96.", "Holes, at a point near k = (0.5, 0, −0.68): the conductivity mass is 8.9, and α uses ⟨√m⟩² = 6.6. Summed over the polar modes, α is 8.79, and with a mean phonon of 71 meV the length √(ħ/2mω) is 2.9 Å. The polaron is bound by 791 meV, and its mass is 530. By direction and band, the masses run from about 3.5 to 11 or more, so one mass stands for them only roughly. The polaron's binding and mass count as no value, since so strongly coupled a carrier may well trap itself and hop, which a large polaron's model doesn't describe. Many carriers would lie further from the edge than the band was followed, so the conductivity mass and the polaron's mass are rough. At Γ the valence bands are within 0.05 eV of this edge, so these carriers' values are rough.", "Each band within 0.12 eV of an edge is calculated out to 0.4 Å⁻¹ from it, and interpolated smoothly between the calculated directions. The conductivity mass is from the carriers' mean squared speed in those bands, by Boltzmann's weights. Their kT is set to two fifths of the phonons' energy, so that a parabolic band's current would be carried at that energy.", "For the coupling and the range of masses, a band is taken as a parabola in each direction, which understates α and the polaron's mass where it flattens further out. Where it doesn't reach the phonons' energy, the parabola is fitted where it comes nearest to that, and is rough. In the coupling, a split-off band counts by its Boltzmann factor at 300 K, or is left out if it's over 0.04 eV away and flat in some direction. A polaron's mass is the conductivity mass times the factor that Feynman's whole solution gives for the ellipsoid that best fits its band.", "The remaining notes are on the crystal's structure and ground state.", "The crystal lies 12 meV per atom above another structure of this formula, a measured one (COD 1533452) in space group P2_1/m."]}, "run_times": {"this_property": ["r²SCAN DFPT Γ-point phonons, permittivity and Born charges with their ground state (26 atoms, 30 k-points, further k-points of its own for the field's response): 83 s on 16 vCPUs (AMD EPYC).", "r²SCAN single point with band energies, 3 runs (26 atoms, 30 k-points): from 9 s (bands at 11 k-points) to 64 s (bands at 197 k-points) on 16 vCPUs (AMD EPYC), summing to 1.8 min.", "r²SCAN single point with band energies (26 atoms, 30 k-points, bands at 1 k-point): 21 s on 4 vCPUs (AMD EPYC).", "Together these used 52 vCPU-minutes."]}}